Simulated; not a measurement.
{"material": "amorphous Si₈₈Mg₁₂ oxynitride with 77% N", "family": "silicate glasses and oxynitrides", "design": {"base": "Si", "second": "Mg", "second_percent": 12, "third": null, "third_percent": 0, "fourth": null, "fourth_percent": 0, "nitrogen": 77}, "nominal_atomic_percent": {"Mg": 5.09, "N": 44.34, "O": 13.24, "Si": 37.33}, "method": "One cell of this glass, which learned potentials quenched from the melt and DFT then relaxed. One cell's values scatter about the glass's. Springs kept the hot anions from pairing. So fast a quench leaves more disorder than a real glass has, and the composition may really crystallise or unmix. VASP then calculated the cells in r²SCAN+rVV10 at one k-point, without spin. A cell counts as relaxed if no force is over 0.15 eV/Å. A learned potential proposes how the ions follow a strain or a field, and directions in which it slides are pinned. That can leave one cell's modulus a fifth too high. The moduli are Voigt's averages, an upper bound. Neighbours are counted within 1.32 times the cation's usual distance to its three nearest anions, and their means are over the cations. The mean bond length averages each kind of bond's median. The formation energy is from the elements' crystals and molecules, whose runs had their own cutoff and k-meshes, with no correction. The electrons' responses are plain r²SCAN's. The spectrum is of independent electrons on a finer mesh, with the empty bands raised by HSE06's shift. Tauc's line is fitted where α is 30,000 to 200,000 per cm, and no gap is given where it ends well below the cells' lowest transitions. The index is at 633 nm, from ε∞ in a finite field, with that spectrum's dispersion.", "check_against_measurements": {"summary": "Against measurements on dense films and bulk glasses of oxides and oxynitrides, this method's mean error, and its root-mean-square error in a change, were: density 1% low and 5% (45 cases); Young's modulus 18% low and 21% (29 cases); index 1% high and 3% (34 cases); dielectric constant κ 3% low and 37% (76 cases); Tauc gap 13% low and 23% (31 cases, and 1 with no value). Over amorphous materials of all sorts, they were 1% high and 2% for 50 bond lengths, and 1% high and 13% for 53 coordination numbers. No formation energy or thermal conductivity was compared.", "properties": {"density": {"bar": "met", "least_change_taken_as_resolved": "12%"}, "Young's modulus": {"bar": "missed, with an error in a change of 21% (23% among films), against a bar of 11% and 64% for predicting no change", "least_change_taken_as_resolved": "26%"}, "refractive index": {"bar": "missed, with an error in a change of 4.1% among films, against a bar of 3.5% and 19% for predicting no change", "least_change_taken_as_resolved": "7%"}, "dielectric constant κ": {"bar": "missed, with an error in a change of 37% (45% among films), against a bar of 15% and 90% for predicting no change", "least_change_taken_as_resolved": "45%"}, "Tauc gap": {"bar": "missed, with an error in a change of 23%, against a bar of 9% and 39% for predicting no change", "least_change_taken_as_resolved": "26%"}, "mean bond length": {"bar": "missed, with an error in a change of 2.7% among films, against a bar of 2% and 22% for predicting no change", "least_change_taken_as_resolved": "4%"}, "mean coordination number": {"bar": "missed, with an error in a change of 13% (15% among films), against a bar of 10% and 69% for predicting no change", "least_change_taken_as_resolved": "17%"}}}, "atoms_in_the_cell": {"Mg": 5, "N": 44, "O": 13, "Si": 37}, "density_g_per_cm3": 3.007, "youngs_modulus_gpa": 211.1, "mean_coordination": 4.119, "mean_bond_length_angstrom": 1.784, "formation_energy_ev_per_atom": -1.446, "bulk_modulus_gpa": 142.384, "shear_modulus_gpa": 84.244, "failures": [], "structure_from_the_learned_potential": {"cubic_cell_side_angstrom": 10.34, "positions_angstrom": {"Mg": [[9.499, 3.283, 10.128], [9.776, 10.166, 4.309], [2.256, 9.994, 3.981], [3.24, 2.747, 7.245], [0.092, 5.747, 3.465]], "N": [[7.766, 7.892, 7.914], [7.562, 2.866, 0.281], [3.188, 3.23, 1.657], [2.761, 8.411, 1.449], [3.783, 0.626, 5.83], [5.869, 4.609, 8.66], [0.247, 7.296, 1.427], [7.117, 2.478, 7.687], [5.159, 1.88, 9.371], [2.662, 0.651, 8.236], [5.135, 4.567, 0.66], [3.333, 5.953, 2.35], [1.153, 9.816, 5.612], [5.514, 9.096, 1.577], [8.0, 3.077, 3.246], [7.344, 4.139, 5.516], [5.833, 9.695, 4.128], [10.315, 4.091, 4.68], [0.717, 9.839, 2.52], [1.365, 1.743, 0.34], [8.444, 8.552, 0.311], [5.162, 4.088, 3.538], [3.714, 8.371, 3.846], [0.644, 4.393, 0.708], [1.298, 7.129, 4.382], [5.453, 9.433, 8.754], [3.024, 3.794, 9.248], [6.302, 1.838, 5.008], [1.131, 1.939, 3.246], [0.474, 9.665, 10.132], [6.662, 10.271, 6.529], [4.74, 3.815, 6.393], [9.259, 1.099, 1.324], [5.301, 7.895, 6.313], [8.169, 8.925, 2.972], [3.529, 0.626, 2.764], [9.714, 6.204, 9.315], [9.039, 1.791, 5.799], [4.74, 7.108, 10.276], [6.122, 6.923, 3.788], [9.884, 3.483, 8.148], [2.839, 3.344, 4.326], [1.396, 2.15, 6.265], [2.147, 6.381, 10.03]], "O": [[3.782, 9.973, 10.315], [8.432, 7.696, 5.225], [3.658, 5.973, 5.113], [2.61, 7.889, 6.668], [0.068, 0.946, 8.225], [3.816, 6.025, 7.851], [0.014, 7.869, 6.869], [7.928, 0.497, 9.389], [7.289, 6.341, 10.248], [6.779, 0.977, 2.155], [1.343, 5.351, 7.645], [8.653, 6.518, 2.79], [9.047, 5.705, 6.844]], "Si": [[3.972, 9.411, 2.33], [6.321, 3.908, 7.06], [5.027, 8.808, 10.3], [6.653, 9.791, 2.65], [0.558, 1.086, 1.862], [10.205, 2.177, 7.146], [2.011, 3.363, 0.417], [6.344, 8.864, 7.404], [8.859, 7.301, 6.714], [2.894, 2.153, 2.946], [1.268, 0.636, 9.331], [7.882, 2.115, 1.776], [1.215, 2.955, 4.681], [2.579, 5.422, 8.69], [5.374, 0.469, 5.332], [9.074, 10.178, 0.038], [2.244, 0.53, 6.466], [7.657, 7.386, 3.827], [8.336, 7.293, 9.451], [4.79, 3.568, 9.613], [2.866, 6.887, 3.759], [7.381, 1.464, 6.331], [8.805, 3.378, 4.831], [6.529, 3.315, 4.184], [1.123, 8.811, 1.238], [5.299, 8.132, 4.539], [8.984, 7.882, 1.811], [0.548, 6.033, 0.244], [10.072, 5.118, 7.953], [4.276, 4.486, 2.11], [5.823, 5.756, 9.983], [7.006, 1.919, 9.324], [1.237, 8.102, 5.82], [4.135, 4.258, 4.926], [3.288, 6.896, 0.86], [4.279, 0.423, 8.982], [3.912, 6.969, 6.575]]}}, "structure_relaxed_by_dft": {"cubic_cell_side_angstrom": 10.311, "positions_angstrom": {"Mg": [[9.208, 3.732, 9.941], [9.419, 10.126, 4.826], [1.893, 9.466, 3.676], [3.292, 2.614, 7.229], [0.156, 5.755, 3.479]], "N": [[7.796, 7.937, 8.005], [7.494, 2.875, 0.221], [3.153, 3.093, 1.637], [2.818, 8.349, 1.519], [3.853, 0.716, 5.969], [5.867, 4.584, 8.643], [0.347, 7.232, 1.319], [7.068, 2.452, 7.645], [5.111, 1.836, 9.312], [2.596, 0.641, 8.161], [5.071, 4.518, 0.651], [3.279, 5.833, 2.364], [1.168, 9.76, 5.526], [5.529, 9.135, 1.555], [7.989, 3.112, 3.2], [7.326, 4.108, 5.503], [5.631, 9.701, 4.012], [10.298, 4.082, 4.658], [0.431, 9.566, 2.249], [1.35, 1.617, 0.348], [8.497, 8.562, 0.442], [5.129, 4.055, 3.524], [3.799, 8.165, 3.864], [0.617, 4.306, 0.641], [1.349, 7.146, 4.411], [5.41, 9.389, 8.724], [2.983, 3.714, 9.197], [6.297, 1.819, 4.959], [1.023, 1.851, 3.19], [0.478, 9.565, 9.92], [6.696, 10.198, 6.433], [4.72, 3.762, 6.373], [9.142, 1.055, 1.265], [5.344, 7.853, 6.334], [8.156, 9.205, 3.08], [3.286, 0.444, 2.855], [9.659, 6.116, 9.27], [9.008, 1.766, 5.765], [4.747, 7.074, 10.297], [6.402, 6.951, 3.945], [9.774, 3.568, 7.986], [2.792, 3.264, 4.273], [1.369, 2.118, 6.21], [2.18, 6.315, 9.984]], "O": [[3.688, 9.905, 10.232], [8.593, 8.173, 5.364], [3.659, 5.881, 5.138], [2.693, 7.892, 6.678], [10.311, 1.006, 8.192], [3.842, 5.968, 7.844], [0.152, 7.921, 7.039], [7.847, 0.462, 9.305], [7.279, 6.293, 10.283], [6.643, 1.124, 2.137], [1.365, 5.369, 7.566], [8.977, 6.926, 3.033], [9.086, 5.874, 6.665]], "Si": [[4.087, 9.326, 2.518], [6.295, 3.891, 7.029], [4.962, 8.788, 10.289], [6.632, 9.894, 2.617], [0.435, 1.012, 1.812], [10.163, 2.214, 7.097], [1.955, 3.243, 0.397], [6.358, 8.848, 7.419], [8.928, 7.477, 6.806], [2.788, 2.016, 2.925], [1.227, 0.622, 9.244], [7.846, 2.149, 1.715], [1.17, 2.886, 4.626], [2.585, 5.351, 8.644], [5.348, 0.475, 5.306], [9.023, 10.143, 10.277], [2.24, 0.522, 6.36], [7.831, 7.685, 3.934], [8.345, 7.29, 9.571], [4.748, 3.522, 9.573], [2.896, 6.748, 3.794], [7.351, 1.465, 6.297], [8.779, 3.395, 4.785], [6.515, 3.306, 4.144], [1.234, 8.691, 0.967], [5.376, 8.065, 4.569], [9.335, 8.282, 1.992], [0.573, 5.958, 0.218], [10.051, 5.184, 7.792], [4.213, 4.368, 2.099], [5.81, 5.719, 9.985], [6.947, 1.885, 9.266], [1.298, 8.079, 5.884], [4.091, 4.153, 4.908], [3.294, 6.815, 0.893], [4.208, 0.382, 8.9], [3.961, 6.922, 6.588]]}}, "run_times": ["melt and quench on the learned potential PET-MAD-S 1.6 (with VASP's single points, to correct its pressure), 6 runs (99 atoms): 6,623 to 7,190 s each on 4 vCPUs (AMD EPYC).", "r²SCAN+rVV10 relaxation in VASP, 6 runs (99 atoms): 266 to 1,643 s each on 16 vCPUs (AMD EPYC, Intel Xeon).", "r²SCAN response to a field in VASP, 4 runs (99 atoms): 494 to 796 s each on 16 vCPUs (AMD EPYC, Intel Xeon).", "r²SCAN+rVV10 force constants in VASP, 4 runs (99 atoms): 451 to 602 s each on 16 vCPUs (AMD EPYC, Intel Xeon).", "r²SCAN+rVV10 elastic constants in VASP, 6 runs (99 atoms): 634 to 1,501 s each on 16 vCPUs (AMD EPYC).", "HSE06 levels in VASP, 4 runs (99 atoms): 70 to 206 s each on 16 vCPUs (AMD EPYC, Intel Xeon).", "r²SCAN optical spectrum in VASP, 4 runs (99 atoms): 456 to 624 s each on 16 vCPUs (AMD EPYC)."]}